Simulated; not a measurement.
{"material": "amorphous SiO₂/largely crystalline HfO₂ with an oxide layer of 75% La and 25% Sn", "family": "dipole layers between amorphous silica and largely crystalline hafnia", "design": {"dopant": "Sn", "codopant": "La", "share": 75}, "added_cations_1e14_per_cm2": {"La": 5.44, "Sn": 1.81}, "method": "Learned potentials made this structure. NEP89 quenched the two films, and PET-MAD relaxed them, and then, with every mass set to 25 u, melted the middle of the stack at 5000 K, held it at 3200 K for 4.5 ps, cooled it to 1400 K in 9 ps and then to 100 K, and relaxed it. r²SCAN at 500 eV (PAW, Γ point, dipole correction) then relaxed it for up to 12 steps, towards 0.12 eV/Å. Atoms tagged 0 stayed where the potentials put them, and those tagged 2 moved as one body. The undoped stacks' and crystalline oxides' values were calculated beforehand in the DFT code, with the same PAW files. A threshold shift is the vacuum step of a blank, which is the same stack with a layer of HfO₂, less this stack's.", "check_against_measurements": "This method missed its check: for six elements, differences between mean shifts were 0.32 V off, where 0.25 was allowed and predicting no change gives 0.44. That supports a large change's direction, and not its size. The other quantities are unchecked. No measured shift was compared for Sn.", "limits": "There is no silicon channel, gate metal or fixed charge, and the layer was put at the interface by hand. The potentials have no explicit long-range electrostatics. PET-MAD's energies favour large dipoles more than r²SCAN's do, so it probably exaggerates differences between layers. The slab's free faces can set its gap. The melt's height is fixed by an assumed volume for each oxide, which the added thickness mostly repeats.", "note": "This is one small glass. Its step scatters from glass to glass by 0.6 to 1.2 V, depending on the layer, so only the mean of many is a prediction. A state's shares are as the DFT code divides it among the atoms, and another division would give other shares.", "zero_of_the_shifts": "The blank only adds HfO₂ to HfO₂, which should shift nothing, yet its vacuum step lies 0.26 ± 0.05 V from that of the stack with no layer, for an unknown cause. So the zero of these shifts is unsure by about that much, and those from the blank were mostly more negative than the measured ones.", "threshold_shift_of_all_cells_V": {"mean": -0.511, "standard_error": 0.065, "cells": 123, "mean_from_the_stack_with_no_layer": -0.237}, "r2SCAN": {"vacuum_step_hafnia_less_silica_eV": -0.695, "slab_gap_eV": 3.649, "highest_filled_state_shares": {"Si": 0.0, "O": 0.95, "Hf": 0.05, "Sn": 0.0, "La": 0.0}, "lowest_empty_state_shares": {"Si": 0.03, "O": 0.57, "Hf": 0.08, "Sn": 0.26, "La": 0.06}, "threshold_shift_V": -1.326, "largest_force_left_eV_per_angstrom": 0.147, "dopants": {"La": {"effective_coordination_number": 4.8, "oxygen_bond_angstrom": 2.405, "share_of_its_oxygens_on_Si": 0.48, "share_of_its_oxygens_on_Hf": 0.56}, "Sn": {"effective_coordination_number": 5.19, "oxygen_bond_angstrom": 2.064, "share_of_its_oxygens_on_Si": 0.27, "share_of_its_oxygens_on_Hf": 0.73}}, "Si_O_Si_bridges": 42, "oxygens_on_one_Si": 13, "O_O_bonds": 0}, "structure_from_the_learned_potentials": {"cell_angstrom": [10.5, 10.5, 29.0], "elements": "Si O O Si O O Si O O O O O O O O O O O Si Si O Si O O O O Si Si O O Si O O Si Si O Si O Si Si O O O O Si Si O O O O O O O Si Si O O O Si Si Si O O Si O O O Si O O O Si O Hf Hf O Hf O O O Hf O O Hf O O O O O O Hf Hf Hf O O O O Hf O Hf Hf O O Hf Hf O O Hf O Hf Hf O Hf O Hf O Hf O O O O O Hf O O Hf O O O Hf O O O O O O O O O O O Hf O Hf Sn O O La O O O O La O O O O O La O Sn La O La La", "tags": "110110010111001001101111011001000100010100000111100100100011011010001010111222122112212221121211222211121221122221121111221122121121211221221112111111111111111111111", "positions_angstrom": [[3.947, 8.174, 9.813], [3.643, 6.536, 9.635], [6.627, 9.704, 5.188], [10.054, 0.763, 13.709], [8.667, 8.224, 15.792], [6.718, 4.893, 7.382], [4.509, 2.993, 8.095], [5.889, 2.932, 8.985], [7.6, 8.615, 7.48], [9.033, 1.794, 13.0], [4.553, 6.114, 12.431], [7.313, 9.888, 9.994], [5.556, 5.339, 5.045], [1.045, 4.351, 5.705], [4.266, 9.97, 9.717], [8.348, 3.036, 8.045], [1.243, 9.675, 5.319], [7.629, 4.738, 9.902], [0.689, 6.112, 10.688], [0.204, 8.68, 6.095], [3.743, 8.328, 11.47], [9.733, 8.401, 14.544], [3.435, 1.934, 13.195], [0.348, 7.303, 9.705], [4.457, 6.346, 7.164], [9.403, 9.708, 13.526], [3.209, 7.046, 12.384], [7.862, 9.688, 6.265], [9.864, 2.401, 6.008], [1.19, 4.77, 9.996], [4.021, 10.445, 8.205], [7.293, 3.114, 5.597], [2.915, 6.08, 5.072], [0.953, 3.189, 9.736], [3.371, 5.82, 8.227], [4.822, 3.277, 6.516], [7.117, 3.914, 8.626], [0.381, 9.923, 10.089], [1.555, 5.878, 5.961], [6.002, 6.654, 13.022], [3.652, 4.265, 8.644], [3.831, 10.454, 5.084], [1.917, 5.953, 7.542], [3.85, 1.557, 8.294], [6.113, 4.17, 6.043], [1.955, 2.226, 12.478], [5.584, 7.994, 9.393], [0.965, 0.896, 12.841], [0.689, 8.96, 15.125], [1.891, 1.73, 5.937], [5.171, 9.845, 7.223], [10.012, 2.731, 10.272], [8.015, 0.734, 6.753], [0.844, 2.901, 6.442], [8.095, 6.059, 10.709], [9.223, 9.119, 5.587], [2.683, 10.059, 7.369], [0.941, 3.118, 8.055], [0.909, 8.727, 9.172], [7.1, 8.53, 9.081], [2.395, 0.167, 5.882], [1.778, 6.476, 11.838], [8.029, 7.364, 9.79], [8.362, 2.306, 6.574], [2.489, 8.519, 9.143], [4.749, 7.971, 5.165], [0.517, 7.113, 5.704], [4.431, 6.442, 5.55], [7.226, 6.06, 12.081], [0.293, 8.938, 7.702], [1.221, 3.524, 13.083], [5.069, 9.499, 5.624], [9.858, 6.853, 14.103], [5.989, 2.082, 19.834], [8.807, 10.377, 18.546], [3.69, 9.1, 22.136], [4.807, 7.351, 22.425], [6.172, 0.348, 23.897], [4.486, 2.078, 18.481], [3.688, 5.605, 22.136], [4.805, 0.35, 22.422], [2.14, 1.354, 17.216], [2.651, 5.948, 18.982], [7.47, 9.094, 23.525], [3.69, 2.102, 22.134], [10.12, 0.215, 20.313], [8.94, 5.597, 22.137], [6.216, 2.094, 21.939], [8.614, 0.344, 23.947], [9.478, 4.402, 15.519], [9.418, 6.189, 16.397], [2.222, 9.098, 23.529], [5.539, 5.217, 16.184], [3.366, 3.852, 23.948], [1.858, 3.602, 19.159], [6.128, 3.305, 15.346], [8.614, 3.843, 23.946], [4.804, 3.853, 22.422], [8.619, 7.346, 23.953], [7.467, 2.094, 23.523], [3.593, 0.223, 18.193], [7.256, 3.246, 18.806], [2.864, 8.739, 19.213], [2.219, 2.101, 23.524], [0.725, 5.467, 19.653], [0.923, 3.851, 23.898], [8.941, 9.094, 22.136], [1.069, 9.203, 19.858], [4.155, 6.97, 16.454], [10.058, 7.346, 22.428], [10.054, 3.846, 22.423], [0.97, 9.089, 21.945], [7.47, 5.595, 23.525], [2.089, 0.577, 19.665], [6.253, 9.236, 19.848], [3.371, 7.353, 23.955], [0.673, 2.056, 19.667], [7.373, 0.532, 19.794], [9.851, 1.724, 18.184], [5.204, 9.15, 18.057], [6.218, 9.092, 21.941], [6.178, 7.346, 23.899], [3.729, 4.014, 18.551], [4.956, 3.82, 20.306], [6.173, 3.849, 23.897], [2.219, 5.601, 23.528], [2.663, 9.33, 16.695], [0.966, 2.094, 21.94], [0.907, 6.542, 16.474], [2.327, 7.619, 15.716], [6.217, 5.596, 21.94], [0.161, 7.369, 20.259], [0.967, 5.595, 21.943], [10.154, 3.835, 20.353], [7.898, 8.581, 18.958], [3.365, 0.352, 23.947], [8.939, 2.093, 22.133], [7.76, 0.387, 16.904], [0.928, 7.345, 23.904], [0.924, 0.35, 23.898], [4.877, 0.275, 20.247], [4.092, 7.298, 18.533], [5.278, 7.432, 20.195], [10.055, 0.345, 22.423], [0.969, 0.012, 16.464], [4.675, 0.589, 16.27], [7.433, 5.48, 16.954], [9.695, 4.309, 13.289], [9.646, 5.796, 11.276], [2.928, 7.594, 13.852], [9.692, 5.621, 18.353], [3.921, 4.037, 16.567], [8.263, 2.764, 16.715], [0.118, 9.485, 18.002], [10.247, 1.112, 15.285], [5.229, 5.518, 18.285], [2.012, 2.388, 10.797], [6.168, 6.105, 14.51], [7.3, 5.469, 19.433], [6.126, 8.278, 13.083], [4.753, 1.938, 14.834], [5.563, 10.06, 11.85], [5.88, 0.559, 13.862], [6.352, 9.457, 15.785], [9.261, 0.707, 10.691]]}, "structure_after_r2SCAN": {"cell_angstrom": [10.5, 10.5, 29.0], "elements": "Si O O Si O O Si O O O O O O O O O O O Si Si O Si O O O O Si Si O O Si O O Si Si O Si O Si Si O O O O Si Si O O O O O O O Si Si O O O Si Si Si O O Si O O O Si O O O Si O Hf Hf O Hf O O O Hf O O Hf O O O O O O Hf Hf Hf O O O O Hf O Hf Hf O O Hf Hf O O Hf O Hf Hf O Hf O Hf O Hf O O O O O Hf O O Hf O O O Hf O O O O O O O O O O O Hf O Hf Sn O O La O O O O La O O O O O La O Sn La O La La", "tags": "110110010111001001101111011001000100010100000111100100100011011010001010111222122112212221121211222211121221122221121111221122121121211221221112111111111111111111111", "positions_angstrom": [[3.945, 8.142, 9.776], [3.648, 6.496, 9.648], [6.627, 9.704, 5.188], [9.861, 0.331, 13.395], [8.378, 7.812, 15.487], [6.718, 4.893, 7.382], [4.509, 2.993, 8.095], [5.895, 2.926, 8.973], [7.6, 8.615, 7.48], [8.836, 1.333, 12.621], [4.454, 6.046, 12.294], [7.247, 9.89, 9.916], [5.556, 5.339, 5.045], [1.045, 4.351, 5.705], [4.236, 9.936, 9.698], [8.348, 3.036, 8.045], [1.243, 9.675, 5.319], [7.607, 4.73, 9.897], [0.661, 6.058, 10.647], [0.204, 8.68, 6.095], [3.69, 8.322, 11.413], [9.475, 8.002, 14.276], [3.28, 1.58, 13.063], [0.37, 7.183, 9.576], [4.457, 6.346, 7.164], [9.219, 9.289, 13.219], [3.154, 7.037, 12.302], [7.862, 9.688, 6.265], [9.864, 2.401, 6.008], [1.236, 4.691, 10.065], [4.021, 10.445, 8.205], [7.293, 3.114, 5.597], [2.915, 6.08, 5.072], [0.928, 3.14, 9.738], [3.371, 5.82, 8.227], [4.822, 3.277, 6.516], [7.117, 3.914, 8.626], [0.439, 9.783, 10.102], [1.555, 5.878, 5.961], [5.888, 6.554, 12.917], [3.652, 4.265, 8.644], [3.831, 10.454, 5.084], [1.917, 5.953, 7.542], [3.85, 1.557, 8.294], [6.113, 4.17, 6.043], [1.822, 1.9, 12.354], [5.558, 7.954, 9.319], [0.808, 0.576, 12.623], [0.401, 8.582, 14.898], [1.891, 1.73, 5.937], [5.171, 9.845, 7.223], [9.962, 2.784, 10.302], [8.015, 0.734, 6.753], [0.844, 2.901, 6.442], [8.068, 6.071, 10.674], [9.223, 9.119, 5.587], [2.683, 10.059, 7.369], [0.941, 3.118, 8.055], [0.945, 8.628, 9.138], [7.056, 8.516, 9.054], [2.395, 0.167, 5.882], [1.703, 6.497, 11.799], [8.01, 7.376, 9.763], [8.362, 2.306, 6.574], [2.52, 8.432, 9.021], [4.749, 7.971, 5.165], [0.517, 7.113, 5.704], [4.431, 6.442, 5.55], [7.152, 6.036, 12.004], [0.293, 8.938, 7.702], [1.079, 3.183, 12.978], [5.069, 9.499, 5.624], [9.642, 6.453, 13.851], [5.777, 1.381, 19.432], [8.461, 9.662, 18.175], [3.371, 8.336, 21.719], [4.489, 6.588, 22.008], [5.854, -0.415, 23.481], [4.311, 1.366, 18.054], [3.37, 4.841, 21.72], [4.486, -0.414, 22.006], [1.756, 0.881, 17.217], [2.326, 5.112, 18.514], [7.152, 8.33, 23.109], [3.371, 1.339, 21.718], [9.797, -0.507, 19.899], [8.622, 4.834, 21.72], [5.898, 1.331, 21.522], [8.296, -0.42, 23.531], [9.091, 3.973, 15.099], [9.12, 5.717, 16.046], [1.904, 8.335, 23.113], [5.331, 4.715, 15.841], [3.047, 3.088, 23.532], [1.686, 2.855, 19.038], [6.006, 2.907, 15.119], [8.296, 3.079, 23.53], [4.486, 3.089, 22.006], [8.301, 6.582, 23.537], [7.149, 1.33, 23.107], [3.328, -0.464, 17.946], [7.046, 2.588, 18.472], [2.495, 7.81, 18.97], [1.901, 1.337, 23.108], [0.428, 4.676, 19.272], [0.605, 3.087, 23.482], [8.623, 8.33, 21.719], [0.703, 8.391, 19.456], [3.736, 6.312, 16.164], [9.74, 6.582, 22.011], [9.736, 3.082, 22.007], [0.652, 8.325, 21.529], [7.151, 4.831, 23.109], [1.809, -0.292, 19.402], [5.929, 8.492, 19.449], [3.053, 6.589, 23.539], [0.494, 1.263, 19.241], [7.074, -0.23, 19.482], [9.667, 0.899, 17.692], [4.818, 8.44, 17.713], [5.9, 8.328, 21.525], [5.859, 6.582, 23.482], [3.44, 3.226, 18.153], [4.628, 3.054, 19.893], [5.855, 3.085, 23.48], [1.901, 4.837, 23.112], [2.245, 8.856, 16.575], [0.648, 1.33, 21.524], [0.594, 6.052, 16.157], [1.993, 7.22, 15.492], [5.899, 4.832, 21.524], [-0.224, 6.573, 19.867], [0.649, 4.831, 21.526], [9.855, 3.042, 19.911], [7.558, 7.85, 18.521], [3.047, -0.412, 23.531], [8.621, 1.33, 21.716], [7.374, -0.12, 16.641], [0.61, 6.582, 23.487], [0.605, -0.413, 23.482], [4.569, -0.444, 19.828], [3.746, 6.503, 18.212], [5.041, 6.643, 19.786], [9.737, -0.419, 22.007], [0.554, -0.388, 16.314], [4.176, -0.02, 15.952], [7.126, 5.091, 16.685], [9.528, 3.907, 12.904], [9.609, 5.76, 11.182], [2.909, 7.566, 13.778], [9.422, 4.854, 17.925], [3.668, 3.213, 16.043], [8.073, 2.209, 16.353], [-0.243, 8.752, 17.638], [9.974, 0.708, 14.976], [4.893, 4.718, 17.877], [1.929, 2.178, 10.681], [5.992, 5.94, 14.388], [7.063, 4.843, 19.076], [5.989, 8.173, 13.026], [4.392, 1.631, 14.879], [5.469, 10.105, 11.864], [5.701, 0.38, 13.878], [5.98, 8.951, 15.475], [9.259, 0.623, 10.338]]}, "run_times": ["melt and quench of 2 cells with the learned potential PET-MAD, 64 runs (165 atoms): 2,073 to 5,273 s each on 4 vCPUs (AMD EPYC, Intel Xeon).", "r²SCAN relaxation, 128 runs (165 atoms): 131 to 2,076 s each on 16 vCPUs (AMD EPYC, Intel Xeon).", "HSE06 single point, 4 runs (165 atoms): 405 to 463 s each on 16 vCPUs (AMD EPYC)."]}